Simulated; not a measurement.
{"formula": "Sm2Ni3Si5", "space_group": "Ibam", "property": "Bader charges", "method": {"name": "r²SCAN, with Bader's analysis of the density", "program": "our DFT code", "known_error": "In our tests on ten compounds of lanthanides with 4f in the core, our DFT code's charge on the lanthanide was 0.03 to 0.08 e higher than VASP's, and no other element's differed by more."}, "notes": ["Sites are numbered by element in the order of the structure's list, and are given only where an element's atoms differ by 0.05 e or more.", "A Bader charge is not an oxidation state: in a salt it's usually smaller, and in an alloy it also counts how the atoms share the space.", "Our own script averages the atoms' charges, and gives any maximum of the density on a bond between two like atoms of a non-metal or metalloid to those atoms.", "Electrons between the atoms, as in an electride, count as an atom's unless the density has a maximum there.", "The remaining notes are on the crystal's structure and ground state.", "Sm is calculated as trivalent, with its 4f electrons held in the core, so their moment and levels are left out. Its PAW file is pslibrary's, regenerated with an added f projector that was set by agreement with VASP."], "values": {"mean_charges_e": {"Sm": 1.51, "Ni": -0.74, "Si": -0.16}, "charges_of_unlike_sites_e": {"Ni1": -0.46, "Ni2": -0.88, "Si1": 0.05, "Si2": -0.11, "Si3": -0.31}, "mean_basin_volumes_Å3": {"Sm": 16.9, "Ni": 14.2, "Si": 15.3}}, "structure": {"cell": {"a": 9.586, "b": 11.21, "c": 5.695}, "sites": [["Sm", "8j", 0.2382, 0.3697, 0], ["Ni", "4a", 0, 0, 0.25], ["Ni", "8j", 0.1122, 0.6328, 0], ["Si", "4b", 0.5, 0, 0.25], ["Si", "8g", 0, 0.2373, 0.25], ["Si", "8j", 0.1479, 0.1086, 0]], "relaxed_in": "r²SCAN", "starting_structure": "a calculated one from the Materials Project"}, "ground_state": {"method": "r²SCAN", "program": "our DFT code", "energy_above_hull_meV_per_atom": 0, "magnetic_order_without_4f_moments": "none"}, "run_times": {"this_property": ["Our DFT code, r²SCAN single point with Bader charges (20 atoms, 360 k-points): 21 s on 16 vCPUs (AMD EPYC)."]}}